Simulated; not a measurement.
{"formula": "HfTi2Co4As4", "space_group": "Pm", "property": "relaxed structure and formation energy", "method": {"name": "r²SCAN", "program": "dft", "known_error": "On magnetic metals in our tests, it missed measured formation enthalpies by 0.08 eV per atom and volumes by 2% on average. Its competing phases and elements may have used any of our builds. Put on one zero, their energies agreed within 0.13 meV per atom in nine of ten, but about one magnetic run in fifty ended in another state."}, "notes": ["A learned potential took the relaxation's first steps, and DFT finished it. No distortion of lower symmetry was looked for, except any that an order of spins or orbitals brings, so the crystal may be unstable against one.", "The values with spin–orbit coupling rest on a further run, with no atom moved and the spins started along c. All the others leave it out.", "The hull is built from a list of measured and predicted phases of these elements, in the same method. Most of those were relaxed by a learned potential and then loosely by DFT, which in a few left the potential's cell as it was.", "In our tests the cohesive energies of 22 transition metals missed by 0.4 eV per atom on average, and a compound carries its elements' errors in proportion.", "The states at the Fermi level are averaged over about 0.1 eV.", "A label such as Ti1 counts that element's sites, in the structure's order.", "Our list of phases has no other structure of this formula, so none was compared.", "r²SCAN puts the magnetic metals Cr, Fe and Co too low in energy beside many of their compounds, so one that has been made can seem unstable, most of all where that element is among its competing phases. In our tests, the formation energies of CoSb, Co₂P, Zr₂Co, HfCo₂, FeGe, FeSi and Cr₃Si lay about 0.1 to 0.2 eV per atom above measured ones, but those of Pt's alloys with Cr or Fe (CrPt₃, FePt, FePt₃ and Fe₃Pt) lay about as far below.", "r²SCAN can give a metal moments that are too large, or that the real one lacks, and can choose the wrong order."], "caution": "Some of these results are doubtful; see the notes after them.", "structure": {"cell": {"a": 6.124, "b": 3.78, "c": 7.013, "beta": 90.71}, "sites": [["Hf", "1a", 0, 0, 0], ["Ti", "1b", 0.046, 0.5, 0.6189], ["Ti", "1b", 0.5341, 0.5, 0.4903], ["Co", "1a", 0.3601, 0, 0.7432], ["Co", "1a", 0.8701, 0, 0.3671], ["Co", "1b", 0.1435, 0.5, 0.2522], ["Co", "1b", 0.6766, 0.5, 0.8573], ["As", "1a", 0.2546, 0, 0.4141], ["As", "1a", 0.7459, 0, 0.6781], ["As", "1b", 0.309, 0.5, 0.9376], ["As", "1b", 0.7549, 0.5, 0.1861]], "relaxed_in": "r²SCAN", "before_relaxation": {"source": "a calculated one from the Open Quantum Materials Database", "space_group": "Pm", "cell": {"a": 6.112, "b": 3.768, "c": 7.05, "beta": 90.73}, "sites": [["Hf", "1a", 0, 0, 0], ["Ti", "1b", 0.0542, 0.5, 0.6205], ["Ti", "1b", 0.5386, 0.5, 0.4895], ["Co", "1a", 0.3604, 0, 0.7418], ["Co", "1a", 0.873, 0, 0.3688], ["Co", "1b", 0.1459, 0.5, 0.2526], ["Co", "1b", 0.6775, 0.5, 0.859], ["As", "1a", 0.2627, 0, 0.4079], ["As", "1a", 0.7496, 0, 0.6793], ["As", "1b", 0.313, 0.5, 0.9404], ["As", "1b", 0.753, 0.5, 0.1871]]}}, "values": {"formation_energy_eV_per_atom": -0.62, "energy_above_hull_meV_per_atom": 110, "cohesive_energy_eV_per_atom": 4.81, "band_gap_eV": 0.0, "states_at_fermi_level_per_eV_per_atom": 0.41, "unenhanced_sommerfeld_coefficient_mJ_per_K2_per_mol_of_atoms": 0.97, "density_g_per_cm3": 8.28, "volume_Å3_per_atom": 14.76, "magnetic_order": "antiferromagnetic", "kind_of_order_is_decided_in_this_method": false, "net_moment_μB_per_formula_unit": 0.0, "formation_energy_with_spin_orbit_eV_per_atom": -0.62, "band_gap_with_spin_orbit_eV": 0.0, "states_at_fermi_level_with_spin_orbit_per_eV_per_atom": 0.42, "dimensions_of_bonding": 3, "is_polar": true, "nearest_neighbours_Å": {"Co–As": 2.3, "Ti–As": 2.54, "Ti–Co": 2.65, "Hf–Co": 2.7}, "neighbours": {"Hf": "6 Co at 2.70 to 2.91 Å, 5 As (2 at 2.71, 1 at 2.73 and 2 at 2.75 Å) and 2 Ti at 3.29 Å [1 more As at 3.28 Å]", "Ti1": "6 Co (1 at 2.65, 2 at 2.79 and 3 at 2.83 Å), 5 As (2 at 2.67, 2 at 2.70 and 1 at 2.74 Å), 2 Ti at 3.13 and 3.25 Å and 2 Hf at 3.29 Å [1 more As at 3.50 Å]", "Ti2": "5 As (1 at 2.54, 2 at 2.60 and 2 at 2.64 Å), 6 Co at 2.71 to 2.93 Å and 2 Ti at 3.13 and 3.25 Å [1 more As at 3.44 Å]", "Co1 and Co2": "4 As at 2.32 to 2.41 Å, 4 Ti at 2.79 to 2.93 Å, 2 Co at 2.66 to 2.82 Å and 1 Hf at 2.70 to 2.86 Å", "Co3": "4 As (2 at 2.30, 1 at 2.42 and 1 at 2.44 Å), 2 Ti at 2.65 and 2.90 Å, 2 Co at 2.66 Å and 2 Hf at 2.73 Å [CoAs₄ tetrahedron, angles 104 to 112°]", "Co4": "4 As (2 at 2.31, 1 at 2.33 and 1 at 2.35 Å), 2 Ti at 2.71 and 2.83 Å, 2 Co at 2.82 Å and 2 Hf at 2.91 Å", "As1": "4 Co (2 at 2.30, 1 at 2.37 and 1 at 2.39 Å) and 4 Ti (2 at 2.60 and 2 at 2.70 Å)", "As2": "4 Co (2 at 2.31, 1 at 2.32 and 1 at 2.41 Å), 4 Ti (2 at 2.64 and 2 at 2.67 Å) and 1 Hf at 2.73 Å", "As3 and As4": "4 Co at 2.33 to 2.44 Å, 2 Hf at 2.71 to 2.75 Å and 1 Ti at 2.54 to 2.74 Å"}, "shortest_distances_of_other_pairs_Å": {"Hf–Hf": 3.78}, "lowest_mixture_of_other_formulas": [{"formula": "TiCoAs", "space_group": "F-43m", "share_of_atoms": 0.545, "formation_energy_eV_per_atom": -0.859, "structure_is_by_analogy": true}, {"formula": "HfCoAs", "space_group": "F-43m", "share_of_atoms": 0.273, "formation_energy_eV_per_atom": -0.818, "structure_is_from": "Alexandria"}, {"formula": "CoAs2", "space_group": "P2_1/c", "share_of_atoms": 0.136, "formation_energy_eV_per_atom": -0.277, "structure_is_from": "the Materials Project"}, {"formula": "Co", "share_of_atoms": 0.045}], "energy_above_that_mixture_meV_per_atom": 110}, "notes_on_the_results": {"notes": ["Through its 5 As, Hf shares edges with 2 Hf, 2 Ti and 6 Co, and corners with 4 Ti and 8 Co. Through its 5 As, Ti1 shares edges with 2 Hf, 4 Ti and 6 Co, and corners with 4 Ti (Ti–As–Ti 135 to 140°) and 8 Co. Through its 5 As, Ti2 shares edges with 4 Ti and 6 Co, and corners with 4 Hf, 4 Ti (Ti–As–Ti 135 to 140°) and 8 Co. Through their 4 As, Co1 and Co2 each share edges with 1 Hf, 4 Ti and 2 Co, and corners with 3 Hf, 2 Ti and 8 Co (Co–As–Co 105 to 126°). Through its 4 As, Co3 shares edges with 2 Hf, 2 Ti and 2 Co, and corners with 6 Ti and 8 Co (Co–As–Co 110 to 129°). Through its 4 As, Co4 shares edges with 2 Hf, 2 Ti and 2 Co, and corners with 2 Hf, 6 Ti and 8 Co (Co–As–Co 110 to 129°).", "The formation energy is relative to hcp Hf, ω-Ti (lower in r²SCAN than its usual form), ferromagnetic fcc Co (lower in r²SCAN than its usual form) and black As (not its usual form).", "The magnetic order is undecided, since the lowest states are too close to rank with confidence."]}, "run_times": {"relaxation_and_ground_state": ["The learned potential PET-OMat, first guess at the structure, which DFT may not use (11 atoms): 9 s on 4 vCPUs (AMD EPYC).", "r²SCAN single point, 2 runs (11 atoms): 50 s (210 k-points, light settings) and 61 s (60 k-points, spin-polarised) on 4 vCPUs (Intel Xeon).", "r²SCAN single point, 37 runs (spin-polarised): from 10 s (11 atoms, 240 k-points, light settings) to 7.8 min (22 atoms, 120 k-points, light settings) on 16 vCPUs, summing to 49 min.", "r²SCAN relaxation, 3 runs (spin-polarised): from 78 s (11 atoms, 240 k-points, 5 steps) to 3.3 min (22 atoms, 120 k-points, 6 steps) on 16 vCPUs (Intel Xeon), summing to 7.3 min.", "r²SCAN single point, 3 runs (spin-polarised, light settings): from 3.7 min (11 atoms, 210 k-points) to 21 min (22 atoms, 105 k-points) on 16 vCPUs (Intel Xeon), summing to 29 min.", "r²SCAN single point with band energies (22 atoms, 288 k-points, bands at 211 k-points, spin-polarised): 4.4 min on 16 vCPUs (Intel Xeon).", "r²SCAN single point with density of states (22 atoms, 70 k-points, 560-point k-mesh for the density of states, spin-polarised): 44 s on 16 vCPUs (AMD EPYC).", "r²SCAN+SOC single point with density of states (22 atoms, 70 k-points, 560-point k-mesh for the density of states): 2.0 min on 16 vCPUs (AMD EPYC).", "Together these used 25 vCPU-hours."]}}